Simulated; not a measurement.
{"material": "amorphous SiO₂/largely crystalline HfO₂ with an oxide layer of 75% Na and 25% Sn", "family": "dipole layers between amorphous silica and largely crystalline hafnia", "design": {"dopant": "Sn", "codopant": "Na", "share": 75}, "added_cations_1e14_per_cm2": {"Na": 5.44, "Sn": 1.81}, "method": "Learned potentials made this structure. NEP89 quenched the two films, and PET-MAD relaxed them, and then, with every mass set to 25 u, melted the middle of the stack at 5000 K, held it at 3200 K for 4.5 ps, cooled it to 1400 K in 9 ps and then to 100 K, and relaxed it. r²SCAN in our DFT code at 500 eV (PAW, Γ point, dipole correction) then relaxed it for up to 12 steps, towards 0.12 eV/Å. Atoms tagged 0 stayed where the potentials put them, and those tagged 2 moved as one body. The undoped stacks' and crystalline oxides' values were calculated beforehand in our DFT code, with the same PAW files. A threshold shift is the vacuum step of a blank, which is the same stack with a layer of HfO₂, less this stack's.", "check_against_measurements": {"summary": "This method missed its check against measured shifts twice. At first, against the stack with no layer, only three of La, Al, Y, Mg and Sc had the right sign, where four were asked. The blank was brought in after that, and Ti, Ta, Sr and three lanthanides were tried, the last with Y standing in for them in the melt. Differences between layers were then 0.32 V off (root mean square), where 0.25 was allowed and predicting no change gives 0.44. Against the blank, ten of the 11 shifts were too negative, and two of the three measured as positive weren't reproduced. The most negative shift was about twice the largest reported for it, and for the four new elements with negative measured shifts, differences were no better than predicting none. So the check supports a large change's direction, and not its size. Most measured doses are unknown, and two values are inferred from abstracts. The other elements, and the gap, thickness and energy, are unchecked.", "properties": {"threshold shift": {"bar": "missed, with differences between layers 0.32 V off, where 0.25 was allowed and predicting no change gives 0.44, and two of three measured positive shifts not reproduced", "least_change_taken_as_resolved": "0.75 V"}}}, "limits": "There is no silicon channel, gate metal or fixed charge, and the layer was put at the interface by hand. The potentials have no explicit long-range electrostatics. PET-MAD's energies favour large dipoles more than r²SCAN's do, so it probably exaggerates differences between layers. The slab's free faces can set its gap. The melt's height is fixed by an assumed volume for each oxide, which the added thickness mostly repeats.", "zero_of_the_shifts": "The blank only adds HfO₂ to HfO₂, which should shift nothing, yet its vacuum step lies 0.26 ± 0.05 V from that of the stack with no layer, for an unknown cause. So the zero of these shifts is unsure by about that much, and those from the blank were mostly more negative than the measured ones.", "cells": 121, "threshold_shift_V": {"mean": -1.238, "standard_error": 0.077}, "added_thickness_angstrom": {"mean": 1.842, "standard_error": 0.027}, "slab_gap_r2SCAN_plus_HSE06_opening_eV": {"mean": 4.129, "standard_error": 0.065}, "energy_per_cation_from_crystalline_oxide_eV": {"mean": -0.881, "standard_error": 0.03}, "single_cells_shifts_V": [-1.72, -0.87, -2.87, -1.28, -1.63, -0.2, -1.46, -3.09, -1.63, -1.9, -1.84, -2.08, -0.97, -2.93, -0.88, -2.21, 0.43, -0.77, -1.41, -1.29, -2.23, -0.92, -2.18, -1.05, -0.47, -0.9, -1.54, -0.5, -0.42, -1.63, -1.97, -2.37, -1.38, -0.96, -1.3, 0.17, -1.45, -0.78, -0.14, -0.88, -0.48, -0.87, -0.49, -0.75, -1.04, -1.03, -0.74, -2.36, -1.84, -1.12, -1.38, -1.98, -1.64, -0.02, -1.02, -1.88, -2.47, -1.37, -0.75, -1.08, -1.33, -2.3, -1.11, 0.27, -2.16, -2.53, -1.51, -2.02, 0.1, 0.42, 0.16, -2.16, -1.17, -1.94, -1.45, -0.93, -2.49, 0.15, -1.9, -1.41, -0.2, -0.7, 0.32, -0.54, -2.03, -1.06, 0.14, -1.19, -0.49, -0.78, -1.84, -1.69, -2.25, 0.56, -0.52, -1.36, -1.16, -2.58, -0.21, -0.51, -0.46, -2.19, -1.16, -1.82, 0.38, -2.36, -0.88, -0.39, -2.09, -2.41, -1.48, -0.38, -1.21, -0.36, -0.58, -2.91, -2.06, -1.19, -2.55, -1.04, -1.51], "report": "Means over 121 cells, each ± its standard error. Learned potentials melted, quenched and relaxed them, and r²SCAN relaxed their middles further.\nLeft out: 4 because an atom of the melt reached an outer face; 3 because the gap was under 0.2 eV.\nThreshold shift from the blank: −1.24 ± 0.08 V. Single cells scatter by 0.84 V, with quartiles of −1.90, −1.19 and −0.70 V.\nThat is a dipole of −0.45 ± 0.03 D for each added cation, counted positive where the hafnia's side is positive.\nFrom the stack with no layer, the shift would be −0.97 ± 0.09 V. The check against measurements didn't settle which zero is better.\nFormal ionic charges on the same atoms, with no electronic screening, would give −1.93 ± 0.29 V from the blank.\nIn 4 of the cells, HSE06 at fixed atoms moves the shift by −0.06 ± 0.01 V. That isn't included.\nNo measured shift was compared for Na.\nNo measured shift was compared for Sn.\nNa: effective coordination number 4.1, with Na–O bonds of 2.37 Å. Of its oxygens, 58% also bind Si and 53% Hf. Its depths have a standard deviation of 2.4 Å.\nSn: effective coordination number 4.7, with Sn–O bonds of 2.01 Å. Of its oxygens, 42% also bind Si and 57% Hf. Its depths have a standard deviation of 1.5 Å.\nAgainst the stack with no layer, Si–O–Si bridges change by −0.8 ± 0.2 a cell, and oxygens on just one Si by +2.0 ± 0.4. Against the blank, whose HfO₂ itself opens about two bridges, they change by +1.2 ± 0.2 and −2.1 ± 0.4.\nCells with an O–O bond: 1.\nThickness added to the stack with no layer: +1.84 ± 0.03 Å. The melt was held 1.90 Å taller, by an assumed 26.2 Å³ for each added cation with its oxygen, so this thickness mostly repeats an input.\nGap of the whole slab: 4.13 ± 0.07 eV, against 5.09 in the blank. It is r²SCAN's mean of 3.10 eV, plus the 1.03 eV that HSE06 adds in 4 of the cells.\nIn r²SCAN the highest filled state lies 94% on O, with 30% in the two unmelted outer layers. In r²SCAN the lowest empty state lies 58% on O, 22% on Sn, 8% on Hf, 7% on Si, with 14% in the two unmelted outer layers. A state's shares are as our DFT code divides it among the atoms, and another division would give other shares.\nEnergy to take in a cation from Na₂O (space group 225, relaxed in r²SCAN in VASP) and SnO₂ (space group 136, relaxed in r²SCAN in VASP): −0.88 ± 0.03 eV. It includes what the fast quench leaves in the glass.\nr²SCAN's root mean square force on the melted atoms was 0.29 eV/Å before it relaxed them. The largest force left in a cell has a median of 0.09 eV/Å, and is at most 2.04.", "run_times": ["melt and quench of 2 cells with the learned potential PET-MAD, 64 runs (159 atoms): 3,221 to 5,228 s each on 4 vCPUs (AMD EPYC, Intel Xeon).", "r²SCAN relaxation in our DFT code, 124 runs (159 atoms): 97 to 925 s each on 16 vCPUs (AMD EPYC, Intel Xeon).", "HSE06 single point in our DFT code, 4 runs (159 atoms): 355 to 766 s each on 16 vCPUs (AMD EPYC, Intel Xeon)."]}